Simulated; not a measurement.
{"formula": "SmIrSi3", "space_group": "I4mm", "property": "Seebeck coefficient against doping and temperature", "of": {"carriers": "electrons"}, "method": {"name": "Boltzmann equation at a constant relaxation time, on HSE06's bands without spin–orbit coupling, as our own script fitted them to its levels and r²SCAN's", "program": "Our DFT code and BoltzTraP2 26.3.1", "known_error": "In our tests on five undoped semimetals at 300 K, it had the wrong sign in two, and missed the measured coefficients by 8 to 79 μV/K, while it gave another, Fe₂VAl, a false gap of about 1 eV. In later tests with our DFT code on ScAs and WSi₂, whose bands overlap by over 1 eV, it had the right signs, and missed their small coefficients by up to 7 μV/K. Our only test on a doped crystal whose bands overlap by over 0.1 eV in r²SCAN was Cu₃SbSe₄, which is really a semiconductor, and there it missed measured coefficients by up to 370 μV/K. Those tests were with spin–orbit coupling."}, "notes": ["Each mass is that of one parabolic band with as many electrons and the same conductivity or Seebeck coefficient. Those are of the electrons alone, and count the undoped crystal's own among them.", "The values without an axis are for grains of all orientations side by side.", "While one sign of carrier conducts, the coefficient depends on how the relaxation time changes with energy, and not on its length. The second set of values has scattering in proportion to the density of states, which in doped crystals missed measurements by more, nearly always falling short, and sometimes had the wrong sign. Among undoped semimetals it had the measured sign in CoSi, NbP, NbAs, TaAs and ScAs, but on r²SCAN's bands not in Fe₂VAl.", "Doping only moves the Fermi level in the static crystal's bands, which is crude at 10²¹ per cm³. Phonon drag and polarons are left out, and whether the crystal can be so doped or so heated isn't calculated.", "The remaining notes are on the crystal's structure and ground state.", "Sm is calculated as trivalent, with its 4f electrons held in the core, so their moment and levels are left out. Its PAW file is pslibrary's, regenerated with an added f projector that was set by agreement with VASP.", "The ground state's values with spin–orbit coupling are our DFT code's without it, plus the changes that VASP finds in r²SCAN, since our DFT code can't add it with our PAW files that hold 4f electrons in the core."], "caution": "Some of these results are doubtful; see the notes after them.", "values": {"net_doping_per_cm3": [1e+18, 1e+19, 1e+20, 1e+21], "seebeck_coefficient_microvolt_per_K": {"300 K": [4, 4, 4, 4], "600 K": [6, 6, 6, 5], "900 K": [7, 7, 7, 6]}, "seebeck_coefficient_with_scattering_by_density_of_states_microvolt_per_K": {"300 K": [9, 9, 9, 8], "600 K": [14, 14, 15, 16], "900 K": [17, 17, 18, 19]}, "seebeck_coefficient_by_axis_microvolt_per_K": {"a": {"300 K": [4, 4, 4, 3], "600 K": [6, 6, 6, 4], "900 K": [5, 5, 5, 3]}, "c": {"300 K": [4, 4, 4, 5], "600 K": [8, 8, 8, 9], "900 K": [12, 12, 12, 13]}}, "conductivity_over_relaxation_time_1e18_per_ohm_m_s": {"300 K": [390, 390, 390, 370], "600 K": [390, 390, 390, 380], "900 K": [390, 390, 390, 380]}, "conductivity_over_relaxation_time_by_axis_1e18_per_ohm_m_s": {"a": {"300 K": [400, 400, 400, 380], "600 K": [400, 400, 400, 390], "900 K": [400, 400, 400, 400]}, "c": {"300 K": [370, 370, 370, 360], "600 K": [370, 370, 370, 360], "900 K": [370, 370, 370, 350]}}, "undoped_seebeck_coefficient_microvolt_per_K": {"300 K": 4, "600 K": 6, "900 K": 7}, "undoped_seebeck_coefficient_with_scattering_by_density_of_states_microvolt_per_K": {"300 K": 9, "600 K": 14, "900 K": 17}, "undoped_seebeck_coefficient_by_axis_microvolt_per_K": {"a": {"300 K": 4, "600 K": 6, "900 K": 5}, "c": {"300 K": 4, "600 K": 8, "900 K": 12}}, "undoped_conductivity_over_relaxation_time_1e18_per_ohm_m_s": {"300 K": 390, "600 K": 390, "900 K": 390}, "undoped_conductivity_over_relaxation_time_by_axis_1e18_per_ohm_m_s": {"a": {"300 K": 400, "600 K": 400, "900 K": 400}, "c": {"300 K": 370, "600 K": 370, "900 K": 370}}, "undoped_carriers_of_each_sign_per_cm3": {"300 K": 3.4e+21, "600 K": 3.5e+21, "900 K": 3.5e+21}, "fermi_level_above_the_conduction_band_bottom_eV": {"300 K": [1.4, 1.4, 1.41, 1.48], "600 K": [1.4, 1.4, 1.41, 1.47], "900 K": [1.39, 1.4, 1.4, 1.47]}, "conductivity_mass_in_electron_masses": {"300 K": [0.47, 0.47, 0.47, 0.51], "600 K": [0.47, 0.47, 0.47, 0.51], "900 K": [0.47, 0.47, 0.48, 0.51]}, "seebeck_mass_in_electron_masses": {"300 K": [0.52, 0.52, 0.53, 0.6], "600 K": [0.54, 0.54, 0.55, 0.59], "900 K": [0.56, 0.56, 0.57, 0.6]}, "overlap_of_these_bands_eV": 2.29}, "structure": {"cell": {"a": 4.214, "c": 9.797}, "sites": [["Sm", "2a", 0, 0, 0], ["Ir", "2a", 0, 0, 0.3444], ["Si", "2a", 0, 0, 0.5836], ["Si", "4b", 0, 0.5, 0.2343]], "relaxed_in": "r²SCAN", "starting_structure": "a calculated one from the Materials Project"}, "ground_state": {"method": "r²SCAN", "program": "our DFT code", "energy_above_hull_meV_per_atom": 0, "magnetic_order_without_4f_moments": "none"}, "notes_on_the_results": {"notes": ["The bands are r²SCAN's, corrected by a fit to HSE06's own levels at 60 k-points. Near the edges the fit misses a point that is left out of it by about 6 meV, on average.", "The bands have an overlap of 2.29 eV, against an overlap of 2.00 eV in r²SCAN. A narrow gap or an overlap can change much with the method, and these results with it. The 4f electrons of Sm are held in the core. That leaves out their moments, which would scatter the carriers, and their levels, which may lie in the gap and trap them.", "Within 0.3 eV of their bottom, the conduction bands have minima at a point near k = (0.26, 0.01, 0) (4 valleys). Here k is in the reciprocal axes of the conventional cell. Valleys with a barrier of under 15 meV between them count as one.", "These bands leave out spin–orbit coupling, which our DFT code can't give with the PAW files that we made to hold 4f in the core. It would change the coefficient wherever it splits or moves a band's edge. In VASP's r²SCAN, the bands have an overlap of 1.93 eV with it, and an overlap of 1.85 eV without.", "BoltzTraP2 interpolated the bands from 811 k-points that symmetry leaves distinct, and misses further points in and around the overlap by about 7 meV.", "If the real crystal has a gap, even HSE06 may leave it too narrow or closed, since the structure was relaxed without one, which can move the bonds that set it.", "The undoped crystal's own electrons and holes change the coefficient by 10 μV/K or more up to 10²¹ per cm³ at 300 K, up to 10²¹ at 600 K and up to 10²¹ at 900 K, and the second set's often at heavier doping and lower temperature too. Those values, of which some even have their sign reversed, hang on the overlap, and on giving electrons and holes the same relaxation time.", "The undoped values hang on the overlap, and the coefficient above all on the assumption that electrons and holes have the same relaxation time.", "No doping that was calculated gives the coefficient the carriers' own sign, so they have no power factor."]}, "run_times": {"this_property": ["Our DFT code, r²SCAN single point with band energies, 7 runs (5 atoms, 600 k-points): from 10 s (bands at 12 k-points) to 19 s (bands at 257 k-points) on 4 vCPUs (AMD EPYC), summing to 99 s.", "Gaussian-process model of a hybrid's correction to the bands, 3 runs: 1 to 2 s each on 4 vCPUs, summing to 4 s.", "Our DFT code, HSE06 single point with band energies, 2 runs (5 atoms, 75 k-points, light settings): 89 s (bands at 20 k-points) and 1.7 min (bands at 28 k-points) on 16 vCPUs (AMD EPYC).", "BoltzTraP2, band interpolation and Boltzmann transport (5 atoms, 7 bands, 811 irreducible k-points): 47 s on 4 vCPUs (AMD EPYC).", "BoltzTraP2, band interpolation and search for valleys (5 atoms, 7 bands, 811 irreducible k-points): 40 s on 4 vCPUs (AMD EPYC).", "Together these used 63 vCPU-minutes."]}}